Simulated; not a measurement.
{"material": "amorphous La₂Si₂O₇ on 3C-SiC", "family": "amorphous insulators on silicon, germanium and other cubic channels", "design": {"channel": "3C-SiC", "host": "La", "guest": "Si", "share": 0.5, "nitrogen": 0}, "what": "one periodic stack of amorphous La₂Si₂O₇ and 3C-SiC(001), with two interfaces", "formula": "La14C60O69Si84", "method": "A stack is periodic, with two abrupt interfaces on 3C-SiC(001), and has no native oxide, interlayer, hydrogen or fixed charge. Both of the channel's faces end in Si. The insulator has just enough extra anions to take the electrons of the faces' cut bonds. The insulator was melted and quenched between the faces by the learned potential PET-MAD, with every mass set to 25 u, under restraints that keep the channel whole, its back bonds free of anions, the anions apart and the film unpolarised. Then r²SCAN relaxed it for up to about eight steps at one k-point, with the channel's inner planes held, and lined up the two sides by the potentials at their atoms. The insulator's edges are medians over 6 cells of the glass alone, which PET-MAD quenched and r²SCAN relaxed. They are from PBE0 with 1/ε∞ of exact exchange, in one snapshot of PET-MAD's zero-point and 300 K vibrations. The channel's edges are HSE06's at r²SCAN's lattice, with the valence edge raised as spin–orbit coupling raises r²SCAN's. The code is our DFT code, but for the channel's lattice and spin–orbit shift and the glass's ε∞, which are VASP's.", "check_against_measurements": {"summary": "This method failed its check, against internal photoemission from one group on 12 channels and photoemission from seven groups on silicon. Between channels, a change in the insulator's conduction edge over the channel's valence edge was 0.68 eV off (root mean square), where 0.5 was allowed and predicting no change gives 0.70. A change of insulator was 0.69 eV off for electrons, against 0.64, and 0.87 for holes, against 0.92. Without silica, both were about twice as far off as predicting no change. Against internal photoemission, the conduction edges of insulators other than silica lay 0.5 eV too low on silicon, on average, and 0.5 eV too high on germanium. Barriers for holes were 0.7 eV too high on average, and Al₂O₃'s and HfO₂'s on silicon 0.9 to 2.3 eV too high. Nine of the alloy channels weren't compared, SiGe among them. The channel's gap, which the barrier for electrons subtracts, is unchecked, as are the density, the permittivity and the bonds.", "properties": {}}, "caveats": ["The potential feels no long-range field, and it sets where the ions near the interface end up, and so the interface's dipole. Melting eight pairs again in r²SCAN moved their mean barriers by up to 0.7 eV, and the standard errors leave that out.", "A stack has a gap if r²SCAN gives it over 0.3 eV at its one k-point. The others are averaged in, and the mean is unsound if they are the majority.", "By our own rule, a cell is partly crystallised if its cations' strongest Bragg peak is over half a perfect crystal's. Glassy ones have 0.15 to 0.4 of it, and some lie between.", "The hybrid's gaps of these glasses can miss those of real films by about 2 eV either way. Silica's is 9.9 eV against a measured 8.9 (Afanas'ev and Stesmans, 2000)."], "against_photoemission": "This very pair wasn't compared. In the check's SiO₂ on 3C-SiC, the insulator's conduction edge over the channel's valence edge is within 0.1 eV of one group's measured value, and the barrier for holes is 1.09 eV above what follows from that group's gap of the insulator. This design may miss by another amount.", "this_stack": {"electron_barrier_ev": 3.372, "hole_barrier_ev": 1.164, "r2scan_gap_at_one_k_point_ev": 2.595}, "mean_of_all_stacks": {"electron_barrier_ev": 3.373, "hole_barrier_ev": 1.16, "percent_with_a_gap": 100.0}, "partly_crystallised": false, "strongest_bragg_peak_of_the_cations": 0.274, "mean_atom_of_the_channel_faces": {"bonds_to_insulator_anions": 2.0, "bonds_to_insulator_cations": 0.0, "bonds_along_the_face": 0.0, "share_with_under_four_bonds": 0.0}, "largest_force_left_ev_angstrom": 0.078, "quench_ps": 14.1, "structure_from_learned_potential": {"lattice_angstrom": [[8.708, 4.354, 0.0], [-4.354, 8.708, 0.0], [0.0, 0.0, 29.879]], "sites_fractional": [["Si", 0.9991, 0.0014, 0.4308], ["Si", 0.2721, 0.0982, 0.4358], ["Si", 0.1806, 0.3905, 0.4343], ["Si", 0.5298, 0.5232, 0.4455], ["Si", 0.3709, 0.8116, 0.4449], ["Si", 0.7245, 0.8977, 0.4384], ["Si", 0.6229, 0.1972, 0.4428], ["Si", 0.9038, 0.3013, 0.43], ["Si", 0.8145, 0.6036, 0.4318], ["Si", 0.0938, 0.6972, 0.4332], ["C", 0.2414, 0.2481, 0.399], ["C", 0.3426, 0.9515, 0.4023], ["C", 0.4542, 0.6604, 0.4075], ["C", 0.5489, 0.3519, 0.4088], ["C", 0.6509, 0.0464, 0.4036], ["C", 0.7581, 0.7525, 0.3989], ["C", 0.8544, 0.452, 0.3972], ["C", 0.9498, 0.1504, 0.3964], ["C", 0.048, 0.8477, 0.3982], ["C", 0.1489, 0.5469, 0.3998], ["Si", 0.0987, 0.1994, 0.3613], ["Si", 0.2002, 0.8992, 0.3632], ["Si", 0.3047, 0.6008, 0.366], ["Si", 0.4003, 0.3008, 0.3668], ["Si", 0.4983, 0.9993, 0.3662], ["Si", 0.6001, 0.704, 0.3656], ["Si", 0.6972, 0.4002, 0.3649], ["Si", 0.7961, 0.0986, 0.3632], ["Si", 0.9011, 0.8003, 0.3617], ["Si", 0.0023, 0.5003, 0.3617], ["C", 0.15, 0.05, 0.3279], ["C", 0.45, 0.15, 0.3279], ["C", 0.35, 0.45, 0.3279], ["C", 0.65, 0.55, 0.3279], ["C", 0.55, 0.85, 0.3279], ["C", 0.85, 0.95, 0.3279], ["C", 0.75, 0.25, 0.3279], ["C", 0.05, 0.35, 0.3279], ["C", 0.95, 0.65, 0.3279], ["C", 0.25, 0.75, 0.3279], ["Si", 0.0, 0.0, 0.2914], ["Si", 0.3, 0.1, 0.2914], ["Si", 0.2, 0.4, 0.2914], ["Si", 0.5, 0.5, 0.2914], ["Si", 0.4, 0.8, 0.2914], ["Si", 0.7, 0.9, 0.2914], ["Si", 0.6, 0.2, 0.2914], ["Si", 0.9, 0.3, 0.2914], ["Si", 0.8, 0.6, 0.2914], ["Si", 0.1, 0.7, 0.2914], ["C", 0.25, 0.25, 0.255], ["C", 0.35, 0.95, 0.255], ["C", 0.45, 0.65, 0.255], ["C", 0.55, 0.35, 0.255], ["C", 0.65, 0.05, 0.255], ["C", 0.75, 0.75, 0.255], ["C", 0.85, 0.45, 0.255], ["C", 0.95, 0.15, 0.255], ["C", 0.05, 0.85, 0.255], ["C", 0.15, 0.55, 0.255], ["Si", 0.1, 0.2, 0.2186], ["Si", 0.2, 0.9, 0.2186], ["Si", 0.3, 0.6, 0.2186], ["Si", 0.4, 0.3, 0.2186], ["Si", 0.5, 1.0, 0.2186], ["Si", 0.6, 0.7, 0.2186], ["Si", 0.7, 0.4, 0.2186], ["Si", 0.8, 0.1, 0.2186], ["Si", 0.9, 0.8, 0.2186], ["Si", 1.0, 0.5, 0.2186], ["C", 0.15, 0.05, 0.1822], ["C", 0.45, 0.15, 0.1822], ["C", 0.35, 0.45, 0.1822], ["C", 0.65, 0.55, 0.1822], ["C", 0.55, 0.85, 0.1822], ["C", 0.85, 0.95, 0.1822], ["C", 0.75, 0.25, 0.1822], ["C", 0.05, 0.35, 0.1822], ["C", 0.95, 0.65, 0.1822], ["C", 0.25, 0.75, 0.1822], ["Si", 0.0, 0.0, 0.1457], ["Si", 0.3, 0.1, 0.1457], ["Si", 0.2, 0.4, 0.1457], ["Si", 0.5, 0.5, 0.1457], ["Si", 0.4, 0.8, 0.1457], ["Si", 0.7, 0.9, 0.1457], ["Si", 0.6, 0.2, 0.1457], ["Si", 0.9, 0.3, 0.1457], ["Si", 0.8, 0.6, 0.1457], ["Si", 0.1, 0.7, 0.1457], ["C", 0.25, 0.25, 0.1093], ["C", 0.35, 0.95, 0.1093], ["C", 0.45, 0.65, 0.1093], ["C", 0.55, 0.35, 0.1093], ["C", 0.65, 0.05, 0.1093], ["C", 0.75, 0.75, 0.1093], ["C", 0.85, 0.45, 0.1093], ["C", 0.95, 0.15, 0.1093], ["C", 0.05, 0.85, 0.1093], ["C", 0.15, 0.55, 0.1093], ["Si", 0.0984, 0.2024, 0.0743], ["Si", 0.1969, 0.9003, 0.0708], ["Si", 0.3038, 0.6006, 0.0704], ["Si", 0.4027, 0.299, 0.0742], ["Si", 0.4992, 0.9967, 0.0739], ["Si", 0.5951, 0.6967, 0.0712], ["Si", 0.6975, 0.3998, 0.0733], ["Si", 0.8024, 0.0988, 0.074], ["Si", 0.9039, 0.8006, 0.0721], ["Si", 0.0003, 0.5012, 0.0741], ["C", 0.145, 0.0576, 0.0364], ["C", 0.4517, 0.148, 0.0387], ["C", 0.358, 0.4434, 0.0355], ["C", 0.6435, 0.5438, 0.0333], ["C", 0.5448, 0.8493, 0.0352], ["C", 0.8564, 0.9524, 0.0344], ["C", 0.7512, 0.2483, 0.0388], ["C", 0.05, 0.353, 0.0381], ["C", 0.9511, 0.6473, 0.036], ["C", 0.2483, 0.752, 0.0297], ["Si", 0.9951, 0.0367, 0.997], ["Si", 0.2972, 0.1127, 0.0037], ["Si", 0.2051, 0.3897, 0.0036], ["Si", 0.5057, 0.4621, 0.9934], ["Si", 0.3943, 0.8288, 0.9924], ["Si", 0.7025, 0.8932, 0.0037], ["Si", 0.6082, 0.1781, 0.0048], ["Si", 0.8947, 0.3159, 0.0036], ["Si", 0.7974, 0.6005, 0.0016], ["Si", 0.1003, 0.6694, 0.9966], ["O", 0.1904, 0.0866, 0.6301], ["O", 0.1177, 0.2696, 0.5692], ["Si", 0.5866, 0.6959, 0.8075], ["La", 0.7845, 0.1019, 0.5432], ["O", 0.7049, 0.1698, 0.7095], ["O", 0.8258, 0.3989, 0.8724], ["La", 0.0986, 0.4379, 0.7324], ["O", 0.4759, 0.8357, 0.6541], ["O", 0.0364, 0.2556, 0.8429], ["O", 0.4622, 0.6112, 0.6007], ["O", 0.7264, 0.6048, 0.7964], ["O", 0.9215, 0.622, 0.7329], ["O", 0.4912, 0.6597, 0.7653], ["O", 0.6532, 0.0363, 0.975], ["Si", 0.3714, 0.3225, 0.8069], ["Si", 0.1654, 0.1134, 0.5752], ["Si", 0.981, 0.4108, 0.8545], ["O", 0.8126, 0.3275, 0.5515], ["O", 0.2935, 0.4057, 0.472], ["O", 0.0733, 0.4919, 0.6567], ["O", 0.9406, 0.7701, 0.8081], ["La", 0.3319, 0.8279, 0.7341], ["Si", 0.8043, 0.215, 0.6683], ["O", 0.3606, 0.6028, 0.6827], ["O", 0.0405, 0.0013, 0.5622], ["O", 0.0489, 0.9698, 0.9512], ["Si", 0.3492, 0.4605, 0.5203], ["O", 0.0349, 0.3505, 0.4611], ["O", 0.3651, 0.1439, 0.4761], ["La", 0.8801, 0.6287, 0.6539], ["La", 0.6402, 0.0794, 0.7817], ["O", 0.2132, 0.7686, 0.7991], ["O", 0.1547, 0.9649, 0.7072], ["La", 0.5022, 0.0769, 0.6575], ["O", 0.5704, 0.3075, 0.9728], ["La", 0.6151, 0.8887, 0.8924], ["O", 0.7758, 0.2537, 0.4605], ["O", 0.7696, 0.5881, 0.581], ["La", 0.9738, 0.4913, 0.5432], ["O", 0.0695, 0.0059, 0.8094], ["La", 0.6066, 0.7601, 0.5513], ["O", 0.1085, 0.832, 0.8762], ["Si", 0.4814, 0.671, 0.6514], ["Si", 0.1109, 0.1664, 0.804], ["O", 0.2794, 0.1814, 0.8093], ["O", 0.9542, 0.6457, 0.4621], ["La", 0.3017, 0.6004, 0.8917], ["O", 0.2225, 0.5312, 0.5453], ["O", 0.4344, 0.7689, 0.9444], ["Si", 0.9727, 0.8641, 0.5873], ["O", 0.3442, 0.983, 0.9742], ["O", 0.129, 0.0479, 0.4605], ["La", 0.6085, 0.3378, 0.8852], ["Si", 0.8875, 0.6286, 0.7858], ["O", 0.4744, 0.0156, 0.7318], ["O", 0.4162, 0.8886, 0.4916], ["O", 0.846, 0.4559, 0.9754], ["O", 0.0239, 0.7104, 0.5811], ["O", 0.6106, 0.1086, 0.8645], ["O", 0.9582, 0.1474, 0.671], ["Si", 0.0736, 0.0256, 0.6661], ["O", 0.9701, 0.4918, 0.8037], ["O", 0.6905, 0.5494, 0.4629], ["O", 0.867, 0.9648, 0.4616], ["O", 0.0362, 0.7194, 0.9496], ["O", 0.2519, 0.2515, 0.9753], ["O", 0.6254, 0.8582, 0.8106], ["O", 0.4271, 0.3581, 0.5537], ["O", 0.811, 0.8792, 0.5758], ["O", 0.7201, 0.1577, 0.6238], ["O", 0.3833, 0.3965, 0.8551], ["O", 0.6276, 0.6063, 0.6687], ["O", 0.4694, 0.5589, 0.4967], ["O", 0.2255, 0.7414, 0.4627], ["Si", 0.0857, 0.8446, 0.8216], ["O", 0.5331, 0.2948, 0.7926], ["Si", 0.9985, 0.8493, 0.9172], ["O", 0.095, 0.4968, 0.8802], ["O", 0.0619, 0.2275, 0.7568], ["O", 0.4669, 0.5084, 0.9439], ["La", 0.634, 0.4023, 0.5983], ["Si", 0.4404, 0.0461, 0.517], ["O", 0.5494, 0.0011, 0.5584], ["O", 0.3165, 0.4148, 0.7649], ["O", 0.8031, 0.3813, 0.6647], ["La", 0.5359, 0.4476, 0.7245], ["O", 0.9365, 0.1815, 0.9746], ["O", 0.7454, 0.7479, 0.9766], ["O", 0.6608, 0.8272, 0.4809], ["O", 0.4578, 0.3207, 0.658], ["La", 0.2688, 0.4325, 0.6189], ["O", 0.5277, 0.6632, 0.857], ["O", 0.1678, 0.5265, 0.9748], ["O", 0.306, 0.066, 0.5518], ["O", 0.8459, 0.8669, 0.9003], ["O", 0.992, 0.8953, 0.6416], ["O", 0.5895, 0.1304, 0.4923]]}, "structure_after_r2scan": {"lattice_angstrom": [[8.708, 4.354, 0.0], [-4.354, 8.708, 0.0], [0.0, 0.0, 29.879]], "sites_fractional": [["Si", 0.9985, 0.0007, 0.4308], ["Si", 0.2725, 0.0989, 0.4371], ["Si", 0.1826, 0.3912, 0.4354], ["Si", 0.5309, 0.5247, 0.4454], ["Si", 0.3727, 0.8125, 0.446], ["Si", 0.723, 0.8974, 0.438], ["Si", 0.6236, 0.1979, 0.4419], ["Si", 0.905, 0.3016, 0.4306], ["Si", 0.8163, 0.6037, 0.4322], ["Si", 0.095, 0.6975, 0.4335], ["C", 0.2425, 0.2488, 0.3998], ["C", 0.3442, 0.9527, 0.403], ["C", 0.4545, 0.6609, 0.4075], ["C", 0.5496, 0.3528, 0.4086], ["C", 0.6518, 0.0472, 0.4029], ["C", 0.7589, 0.7522, 0.3987], ["C", 0.8554, 0.4518, 0.3973], ["C", 0.9503, 0.1506, 0.3966], ["C", 0.0484, 0.8476, 0.3982], ["C", 0.1498, 0.5467, 0.4002], ["Si", 0.0997, 0.1998, 0.3619], ["Si", 0.2012, 0.8997, 0.3639], ["Si", 0.3051, 0.6011, 0.3665], ["Si", 0.4005, 0.3009, 0.3671], ["Si", 0.4986, 0.9998, 0.3665], ["Si", 0.6007, 0.7039, 0.3659], ["Si", 0.6981, 0.4006, 0.3652], ["Si", 0.7971, 0.0989, 0.3634], ["Si", 0.9016, 0.8004, 0.3619], ["Si", 0.0032, 0.5002, 0.3621], ["C", 0.15, 0.05, 0.3279], ["C", 0.45, 0.15, 0.3279], ["C", 0.35, 0.45, 0.3279], ["C", 0.65, 0.55, 0.3279], ["C", 0.55, 0.85, 0.3279], ["C", 0.85, 0.95, 0.3279], ["C", 0.75, 0.25, 0.3279], ["C", 0.05, 0.35, 0.3279], ["C", 0.95, 0.65, 0.3279], ["C", 0.25, 0.75, 0.3279], ["Si", 0.0, 0.0, 0.2914], ["Si", 0.3, 0.1, 0.2914], ["Si", 0.2, 0.4, 0.2914], ["Si", 0.5, 0.5, 0.2914], ["Si", 0.4, 0.8, 0.2914], ["Si", 0.7, 0.9, 0.2914], ["Si", 0.6, 0.2, 0.2914], ["Si", 0.9, 0.3, 0.2914], ["Si", 0.8, 0.6, 0.2914], ["Si", 0.1, 0.7, 0.2914], ["C", 0.25, 0.25, 0.255], ["C", 0.35, 0.95, 0.255], ["C", 0.45, 0.65, 0.255], ["C", 0.55, 0.35, 0.255], ["C", 0.65, 0.05, 0.255], ["C", 0.75, 0.75, 0.255], ["C", 0.85, 0.45, 0.255], ["C", 0.95, 0.15, 0.255], ["C", 0.05, 0.85, 0.255], ["C", 0.15, 0.55, 0.255], ["Si", 0.1, 0.2, 0.2186], ["Si", 0.2, 0.9, 0.2186], ["Si", 0.3, 0.6, 0.2186], ["Si", 0.4, 0.3, 0.2186], ["Si", 0.5, 1.0, 0.2186], ["Si", 0.6, 0.7, 0.2186], ["Si", 0.7, 0.4, 0.2186], ["Si", 0.8, 0.1, 0.2186], ["Si", 0.9, 0.8, 0.2186], ["Si", 1.0, 0.5, 0.2186], ["C", 0.15, 0.05, 0.1822], ["C", 0.45, 0.15, 0.1822], ["C", 0.35, 0.45, 0.1822], ["C", 0.65, 0.55, 0.1822], ["C", 0.55, 0.85, 0.1822], ["C", 0.85, 0.95, 0.1822], ["C", 0.75, 0.25, 0.1822], ["C", 0.05, 0.35, 0.1822], ["C", 0.95, 0.65, 0.1822], ["C", 0.25, 0.75, 0.1822], ["Si", 0.0, 0.0, 0.1457], ["Si", 0.3, 0.1, 0.1457], ["Si", 0.2, 0.4, 0.1457], ["Si", 0.5, 0.5, 0.1457], ["Si", 0.4, 0.8, 0.1457], ["Si", 0.7, 0.9, 0.1457], ["Si", 0.6, 0.2, 0.1457], ["Si", 0.9, 0.3, 0.1457], ["Si", 0.8, 0.6, 0.1457], ["Si", 0.1, 0.7, 0.1457], ["C", 0.25, 0.25, 0.1093], ["C", 0.35, 0.95, 0.1093], ["C", 0.45, 0.65, 0.1093], ["C", 0.55, 0.35, 0.1093], ["C", 0.65, 0.05, 0.1093], ["C", 0.75, 0.75, 0.1093], ["C", 0.85, 0.45, 0.1093], ["C", 0.95, 0.15, 0.1093], ["C", 0.05, 0.85, 0.1093], ["C", 0.15, 0.55, 0.1093], ["Si", 0.0983, 0.2023, 0.0742], ["Si", 0.1972, 0.9001, 0.0707], ["Si", 0.3033, 0.6003, 0.0702], ["Si", 0.4028, 0.2993, 0.0738], ["Si", 0.4987, 0.9971, 0.0735], ["Si", 0.5948, 0.6967, 0.0708], ["Si", 0.6966, 0.3999, 0.0727], ["Si", 0.8022, 0.0992, 0.0737], ["Si", 0.9033, 0.8003, 0.0724], ["Si", 0.9999, 0.5006, 0.0743], ["C", 0.1452, 0.0572, 0.037], ["C", 0.4516, 0.1485, 0.0386], ["C", 0.3569, 0.4436, 0.0356], ["C", 0.6416, 0.5438, 0.0328], ["C", 0.5439, 0.8495, 0.0354], ["C", 0.8557, 0.9523, 0.0351], ["C", 0.7503, 0.2481, 0.0387], ["C", 0.0495, 0.3526, 0.0385], ["C", 0.9493, 0.6464, 0.0376], ["C", 0.247, 0.7517, 0.03], ["Si", 0.9952, 0.0354, 0.998], ["Si", 0.2965, 0.1121, 0.0038], ["Si", 0.2038, 0.3901, 0.0037], ["Si", 0.502, 0.4622, 0.9922], ["Si", 0.3937, 0.8275, 0.9924], ["Si", 0.7016, 0.8939, 0.0042], ["Si", 0.6074, 0.1799, 0.0042], ["Si", 0.8949, 0.3149, 0.0038], ["Si", 0.7975, 0.6003, 0.0019], ["Si", 0.0967, 0.6689, 0.9981], ["O", 0.1924, 0.0736, 0.6335], ["O", 0.1346, 0.2732, 0.5753], ["Si", 0.5896, 0.6845, 0.8085], ["La", 0.7845, 0.1068, 0.5406], ["O", 0.7027, 0.1227, 0.708], ["O", 0.813, 0.3946, 0.8724], ["La", 0.0478, 0.3844, 0.7248], ["O", 0.53, 0.8344, 0.6382], ["O", 0.0324, 0.2474, 0.8506], ["O", 0.4816, 0.5996, 0.6004], ["O", 0.731, 0.6032, 0.7924], ["O", 0.9378, 0.6122, 0.7331], ["O", 0.4846, 0.6468, 0.7687], ["O", 0.6522, 0.0363, 0.9755], ["Si", 0.3454, 0.3229, 0.7997], ["Si", 0.1741, 0.1147, 0.579], ["Si", 0.9711, 0.4037, 0.8562], ["O", 0.8234, 0.3291, 0.5524], ["O", 0.293, 0.407, 0.4739], ["O", 0.0651, 0.4921, 0.6503], ["O", 0.9534, 0.7508, 0.8105], ["La", 0.3139, 0.8056, 0.7376], ["Si", 0.8018, 0.1979, 0.6719], ["O", 0.3777, 0.6283, 0.6801], ["O", 0.0469, 0.0113, 0.5622], ["O", 0.0489, 0.9649, 0.9529], ["Si", 0.3583, 0.4585, 0.5216], ["O", 0.036, 0.3503, 0.4617], ["O", 0.3574, 0.1451, 0.4793], ["La", 0.8909, 0.6483, 0.655], ["La", 0.613, 0.0683, 0.7803], ["O", 0.2286, 0.7652, 0.8094], ["O", 0.1357, 0.9411, 0.7088], ["La", 0.5036, 0.0676, 0.6551], ["O", 0.5698, 0.3092, 0.9722], ["La", 0.6111, 0.8886, 0.8923], ["O", 0.7757, 0.2543, 0.4606], ["O", 0.785, 0.589, 0.5855], ["La", 0.9868, 0.4923, 0.5482], ["O", 0.0678, 0.9931, 0.8192], ["La", 0.6088, 0.765, 0.5525], ["O", 0.107, 0.8153, 0.8821], ["Si", 0.5073, 0.6748, 0.6487], ["Si", 0.092, 0.1547, 0.8099], ["O", 0.2596, 0.1792, 0.8065], ["O", 0.9557, 0.6463, 0.4623], ["La", 0.2902, 0.5986, 0.8886], ["O", 0.2366, 0.5326, 0.5482], ["O", 0.4352, 0.7676, 0.9447], ["Si", 0.9768, 0.8711, 0.5841], ["O", 0.3431, 0.9817, 0.9748], ["O", 0.1282, 0.0462, 0.4604], ["La", 0.5903, 0.3437, 0.8801], ["Si", 0.8963, 0.6151, 0.7855], ["O", 0.4569, 0.9887, 0.7276], ["O", 0.4126, 0.8901, 0.4934], ["O", 0.8472, 0.4557, 0.9765], ["O", 0.038, 0.7215, 0.5798], ["O", 0.5956, 0.1081, 0.8626], ["O", 0.9651, 0.148, 0.6744], ["Si", 0.0692, 0.0156, 0.6674], ["O", 0.9643, 0.4709, 0.8034], ["O", 0.6914, 0.5505, 0.4627], ["O", 0.8656, 0.9639, 0.4615], ["O", 0.0173, 0.7157, 0.9535], ["O", 0.25, 0.2511, 0.976], ["O", 0.6177, 0.8496, 0.8119], ["O", 0.4404, 0.3559, 0.5539], ["O", 0.8189, 0.8811, 0.5686], ["O", 0.728, 0.16, 0.6239], ["O", 0.3599, 0.4037, 0.847], ["O", 0.6437, 0.6032, 0.6705], ["O", 0.4724, 0.5596, 0.4968], ["O", 0.2268, 0.741, 0.4628], ["Si", 0.0897, 0.8323, 0.8278], ["O", 0.5093, 0.2906, 0.7872], ["Si", 0.9915, 0.8448, 0.9202], ["O", 0.0792, 0.4991, 0.8817], ["O", 0.0144, 0.1971, 0.7649], ["O", 0.453, 0.5033, 0.943], ["La", 0.6478, 0.4016, 0.6009], ["Si", 0.4415, 0.048, 0.5179], ["O", 0.557, 0.0062, 0.5576], ["O", 0.2849, 0.4021, 0.7557], ["O", 0.8012, 0.3629, 0.68], ["La", 0.5335, 0.4488, 0.7236], ["O", 0.9376, 0.1796, 0.9756], ["O", 0.7443, 0.7483, 0.9779], ["O", 0.6534, 0.8288, 0.4797], ["O", 0.4647, 0.3211, 0.6586], ["La", 0.2807, 0.4424, 0.6211], ["O", 0.5415, 0.6428, 0.8585], ["O", 0.164, 0.5275, 0.9756], ["O", 0.3158, 0.0662, 0.5566], ["O", 0.8423, 0.8703, 0.9015], ["O", 0.9767, 0.9015, 0.6394], ["O", 0.5858, 0.1308, 0.4905]]}, "definitions": "The barrier for holes is the channel's valence edge less the insulator's, and that for electrons is the insulator's conduction edge less the channel's. By our own rule, the glass's valence edge passes over one filled level for every 20 anions, which in oxides usually puts it 0.2 to 0.7 eV under the highest, and with nitrogen can put it further. Its conduction edge passes over up to as many empty levels that are spread over fewer than ten atoms.", "run_times": ["r²SCAN and HSE06 on the channel's crystal in our DFT code (8 atoms): 9 s on 16 vCPUs (AMD EPYC).", "melt, quench and vibrations of the glass with PET-MAD, 6 runs (99 atoms): 2,179 to 2,580 s each on 4 vCPUs (AMD EPYC).", "r²SCAN relaxation of the glass in our DFT code, 6 runs (99 atoms): 121 to 336 s each on 16 vCPUs (AMD EPYC, Intel Xeon).", "levels of the glass in our DFT code, once with HSE06 and twice with dielectric-dependent PBE0, 6 runs (99 atoms): 197 to 767 s each on 16 vCPUs (AMD EPYC, Intel Xeon).", "melt and quench of the insulator on the channel with PET-MAD, 10 runs (227 atoms): 1,191 to 1,538 s each on 16 vCPUs (AMD EPYC, Intel Xeon).", "r²SCAN relaxation of the stack in our DFT code, 10 runs (227 atoms): 80 to 244 s each on 16 vCPUs (AMD EPYC, Intel Xeon)."]}